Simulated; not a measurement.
{"formula": "Ca2LaAgF8", "space_group": "I4/mmm", "property": "orbital make-up of the electronic states", "method": {"name": "r²SCAN, with Löwdin's projections of the states", "program": "our DFT code", "known_error": "In our tests on 61 crystals, our DFT code and VASP agreed within 0.05 eV on a centre and 1 point on a share nine times in ten, but another choice of orbitals often changes a share by 10 to 60% of itself, and typically moves a centre by 0.1 eV, or by 0.3 for an early metal's d and 0.7 for a metal's p."}, "notes": ["Our DFT code projects the states on free atoms' orbitals, made orthogonal by Löwdin's method, and our own script averages over energy, so counts and shares are approximate.", "A shell's centre is the mean energy of the middle 80% of its filled states, over all its element's atoms, and its marks are the means around their 10% and 90% points. Its count includes its share of the bonds, so a formally empty shell has one too.", "What a shell has below the lowest energy that is counted, as in the 2s bands of N, O and F, is left out, so its count can be short.", "Energies are from the valence-band top, and states are counted down to −12 eV. A shell may have gaps between its marks, so its centre is a mean and needn't be a level. Weight in a distant band can pull a mark far out, and the centre too.", "The shares of the highest filled and the lowest empty state are means over any states that are degenerate with them. Those within 0.3 eV can differ, since a flatter band nearby can outweigh that state.", "The empty d shell of Ca is projected on for the shares, and not for the counts.", "The d shells of Ca and La are wide enough to take in part of the neighbours' states, so their weight in the filled states can be too high.", "The f shell of La is empty in the free atom, so its count is mixed in from other states, and its weight in the filled states depends much on the projection.", "The remaining notes are on the crystal's structure and ground state.", "r²SCAN puts Cu's and Ag's filled d levels too high, so such a compound's gap is typically 1 to 2 eV too narrow, and can close."], "caution": "Some of these results are doubtful; see the notes after them.", "values": {"filled_shells": {"Ag 4d": {"electrons_per_atom": 10.0, "centre_eV": -0.4, "lower_mark_eV": -2.2, "upper_mark_eV": -0.1}, "La 5d": {"electrons_per_atom": 0.9, "centre_eV": -4.49, "lower_mark_eV": -4.9, "upper_mark_eV": -3.5}, "La 4f": {"electrons_per_atom": 0.2, "centre_eV": -3.58, "lower_mark_eV": -4.5, "upper_mark_eV": -2.8}, "F 2p": {"electrons_per_atom": 5.7, "centre_eV": -3.71, "lower_mark_eV": -4.7, "upper_mark_eV": -2.9}}, "shares_within_0.3_eV_of_the_valence_band_top_percent": {"Ag 4d": 85, "F 2p": 13, "the rest": 1}, "shares_within_0.3_eV_of_the_conduction_band_bottom_percent": {"F 2p": 5, "the rest": 94}, "shares_of_the_highest_filled_state_percent": {"Ag 4d": 82, "F 2p": 17}, "shares_of_the_lowest_empty_state_percent": {"F 2p": 3, "the rest": 96}}, "structure": {"cell": {"a": 5.569, "c": 11.314}, "sites": [["Ag", "2a", 0, 0, 0], ["Ca", "4d", 0, 0.5, 0.25], ["La", "2b", 0, 0, 0.5], ["F", "16m", 0.2421, 0.2421, 0.3681]], "relaxed_in": "r²SCAN", "starting_structure": "a calculated one, made by putting other elements into a structure from the Materials Project or the Crystallography Open Database and relaxing it with the learned potential PET-OMat"}, "ground_state": {"method": "r²SCAN", "program": "our DFT code", "energy_above_hull_meV_per_atom": 38, "magnetic_order": "none"}, "notes_on_the_results": {"notes": ["The rest of the states lies in shells that aren't named, such as most elements' outer s, or in no orbital, as between the atoms. At the conduction-band bottom it is so large that the named shells are a poor description. Most metals' empty p shells aren't projected on, so their neighbours' counts and shares take in part of that weight."]}, "run_times": {"this_property": ["Our DFT code, r²SCAN single point with density of states, 2 runs (12 atoms, 5×5×5 k-mesh, 11×11×11 k-mesh for the density of states): 11 s each on 16 vCPUs (AMD EPYC).", "Of these, the runs added for the analysis of the shells (methods run: r²SCAN) used 2.9 vCPU-minutes.", "Of these, the runs added for the analysis of the band edges (methods run: r²SCAN) used 2.9 vCPU-minutes.", "A calculation may also rest on runs that weren't added for it."]}}